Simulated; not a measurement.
{"formula": "La2Ni5Zn5", "space_group": "Pmmm", "property": "Bader charges", "method": {"name": "r²SCAN, with Bader's analysis of the density", "program": "our DFT code", "known_error": "In our tests on over 100 crystals, our DFT code's and VASP's mean charges of an element differed by 0.01 e in the median, and by about 0.3 e at most, in perchlorates, where our DFT code's match a calculation with all the electrons."}, "notes": ["Sites are numbered by element in the order of the structure's list, and are given only where an element's atoms differ by 0.05 e or more.", "A Bader charge is not an oxidation state: in a salt it's usually smaller, and in an alloy it also counts how the atoms share the space.", "Our own script averages the atoms' charges, and gives any maximum of the density on a bond between two like atoms of a non-metal or metalloid to those atoms.", "Electrons between the atoms, as in an electride, count as an atom's unless the density has a maximum there."], "values": {"mean_charges_e": {"La": 1.4, "Ni": -0.45, "Zn": -0.11}, "charges_of_unlike_sites_e": {"Ni1": -0.41, "Ni2": -0.41, "Ni3": -0.5}, "mean_basin_volumes_Å3": {"La": 21.1, "Ni": 14.4, "Zn": 14.9}}, "structure": {"cell": {"a": 4.039, "b": 5.217, "c": 8.956}, "sites": [["La", "1a", 0, 0, 0], ["La", "1g", 0, 0.5, 0.5], ["Ni", "1d", 0.5, 0, 0.5], ["Ni", "2q", 0, 0, 0.3412], ["Ni", "2r", 0, 0.5, 0.1659], ["Zn", "1f", 0.5, 0.5, 0], ["Zn", "4v", 0.5, 0.2461, 0.256]], "relaxed_in": "r²SCAN", "starting_structure": "a calculated one from the Open Quantum Materials Database"}, "ground_state": {"method": "r²SCAN", "program": "our DFT code", "energy_above_hull_meV_per_atom": 31, "magnetic_order": "none"}, "run_times": {"this_property": ["Our DFT code, r²SCAN single point with Bader charges (12 atoms, 448 k-points): 63 s on 4 vCPUs (AMD EPYC)."]}}